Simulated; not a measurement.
{"formula": "HfC", "space_group": "Fm-3m", "property": "relaxed structure and ground state", "method": {"name": "RPBE", "program": "dft", "in_general": "The crystal is relaxed with density functional theory in a plane-wave PAW code, using RPBE, a GGA functional, with spin. DFT starts from a learned potential's guess (PET-MAD or PET-OMat) where that lies near the starting structure, and from the starting structure too where the guess goes far. A few collinear magnetic orders are tried wherever a moment survives, and the relaxation keeps the starting symmetry unless such an order lowers it. All this is at 0 K, for perfectly ordered crystals, without zero-point energy, spin–orbit coupling, a Hubbard U or long-range dispersion forces."}, "values": {"volume_Å3_per_atom": 12.8, "density_g_per_cm3": 12.36, "formation_energy_eV_per_atom": -0.874, "band_gap_eV": 0.0, "magnetic_order": "none"}, "structure": {"cell": {"a": 4.678}, "sites": [["Hf", "4a", 0, 0, 0], ["C", "4b", 0.5, 0.5, 0.5]], "relaxed_in": "RPBE", "starting_structure": "a calculated one from the Materials Project", "before_relaxation": {"space_group": "Fm-3m", "cell": {"a": 4.634}, "sites": [["Hf", "4a", 0, 0, 0], ["C", "4b", 0.5, 0.5, 0.5]]}}, "notes_on_the_results": {"notes": ["Relaxed HfC: space group Fm-3m, 2 atoms in the primitive cell, 12.80 Å³ per atom, 12.36 g/cm³", "Neighbours: Hf has 6 C at 2.34 Å and 12 Hf at 3.31 Å [HfC₆ octahedron]. C has 6 Hf at 2.34 Å.", "Formation energy: −0.874 eV per atom, from hcp Hf (space group P6_3/mmc) and graphite (space group P6_3/mmc).", "Magnetism: no moments. No lower state came from starting with parallel spins.", "Band gap (RPBE): none, so it is a metal. Its electrons could fill whole bands, but these overlap the next by at least 1.43 eV. The density of states at the Fermi level, averaged over about 0.1 eV, is 0.13 per eV per atom."]}, "run_times": {"this_calculation": ["RPBE single point, 4 runs (2 atoms): from 1 s (7×7×7 k-mesh, spin-polarised) to 2 s (13×13×13 k-mesh, spin-polarised, light settings) on 4 vCPUs (AMD EPYC), summing to 5 s.", "RPBE relaxation, 2 runs (2 atoms): 4 s (15×15×15 k-mesh, 5 steps) and 4 s (20×20×20 k-mesh, 3 steps) on 4 vCPUs (AMD EPYC).", "RPBE single point with band energies (2 atoms, 12×12×12 k-mesh, bands at 256 k-points): 2 s on 4 vCPUs (AMD EPYC).", "Together these used 60 vCPU-seconds."]}}